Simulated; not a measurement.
{"formula": "RbAg2Br3", "space_group": "Cmcm", "property": "band gap", "method": {"name": "HSE06, without phonons or spin–orbit coupling, but for the values that name the coupling", "program": "dft", "known_error": "In our tests on 80 compounds of Cu or Ag, HSE06 missed the measured gap by 0.35 eV on average, and was usually too narrow."}, "structure": {"cell": {"a": 10.034, "b": 13.369, "c": 5.64}, "sites": [["Rb", "4c", 0, 0.2175, 0.25], ["Ag", "8e", 0.3094, 0, 0], ["Br", "4c", 0, 0.6139, 0.25], ["Br", "8g", 0.1969, 0.8553, 0.25]], "relaxed_in": "r²SCAN+rVV10", "starting_structure": "a calculated one from the Alexandria database"}, "values": {"band_gap_eV": 3.18, "gap_type": "direct", "valence_top_at": "Γ", "conduction_bottom_at": "Γ", "least_direct_gap_eV": 3.18, "band_gap_with_spin_orbit_eV": 3.13}, "ground_state": {"method": "r²SCAN+rVV10", "program": "dft", "energy_above_hull_meV_per_atom": 40, "band_gap_eV": 2.39, "magnetic_order": "none"}, "notes_on_the_results": {"notes": ["The gap with spin–orbit coupling is HSE06's, less the 0.05 eV that the coupling takes from the gap in r²SCAN on this structure."]}, "run_times": {"this_property": ["HSE06 single point with band energies (12 atoms, 36 k-points, bands at 4 k-points): 28 s on 16 vCPUs (Intel Xeon).", "r²SCAN single point, 2 runs (12 atoms): 11 s (32 k-points) and 20 s (120 k-points) on 4 vCPUs (Intel Xeon).", "r²SCAN single point with band energies, 2 runs (12 atoms, 32 k-points): 17 s (bands at 4 k-points) and 34 s (bands at 33 k-points) on 4 vCPUs (Intel Xeon).", "r²SCAN+SOC single point with band energies (12 atoms, 32 k-points, with a search for the band edges over many further k-points): 21 s on 16 vCPUs (Intel Xeon).", "Together these used 19 vCPU-minutes.", "Of these, the runs added for a study of the band edges with spin–orbit coupling (methods run: r²SCAN, r²SCAN+SOC) used 11 vCPU-minutes.", "A calculation may also rest on runs that weren't added for it."]}}